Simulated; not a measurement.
{"formula": "In6Ga2Sn", "space_group": "C2/m", "property": "optical response and colour of a metal", "method": {"name": "r²SCAN", "program": "dft", "known_error": "In our tests on 21 metals, its reflectance near 633 nm missed the measured one by 4 percentage points in the median, but by 19 to 28 in copper, TiN and AuAl₂, and in an earlier test by 38 in VN."}, "notes": ["The spectrum is that of independent particles, without local fields or spin–orbit coupling. The free electrons' damping isn't calculated, but taken as 0.1 eV. The transitions between bands are smeared by 0.1 eV, and their lifetimes, which would smooth peaks and dips, are left out.", "A reflectance is a flat surface's at normal incidence, and the colour is that of its mirror reflection in daylight. They and ε are means over polarisations. The film is free-standing and has that mean ε, and the sunlight is AM1.5G. The sphere is far smaller than the wavelength, and a value for a range is a mean over photon energy.", "The lowest plasmon is taken as the first energy at which ε₁ rises through zero with an ε₂ under 2, or under 5 if that zero is sharp. The strongest peak of energy loss can lie far higher. Over 8 eV ε₁ often grazes zero, so the plasmon can be many eV wide, and another zero could have counted. Its energy hasn't been tested against measurement.", "The remaining notes are on the crystal's structure and ground state.", "r²SCAN puts grey tin, the reference for Sn, about 0.1 eV per atom too far below white tin, the metal (against the real difference in Mehl et al., arXiv:2010.07168). So a metal's formation energy can be about 0.1 eV too high for each Sn atom, as our fit to measured intermetallics also finds, with a wide scatter. That changes its energy above the hull only where elemental Sn is a competing phase."], "caution": "The crystal's structure or ground state is in some doubt; see the notes after the results.", "structure": {"cell": {"a": 14.012, "b": 3.422, "c": 10.704, "beta": 117.84}, "sites": [["In", "4i", 0.0275, 0, 0.7132], ["In", "4i", 0.2552, 0, 0.1237], ["In", "4i", 0.3423, 0, 0.4601], ["Ga", "4i", 0.3525, 0, 0.747], ["Sn", "2a", 0, 0, 0]], "relaxed_in": "r²SCAN", "starting_structure": "a calculated one from the Alexandria database"}, "values": {"unscreened_plasma_energy_of_free_electrons_eV": 7.66, "least_unscreened_plasma_energy_over_polarisations_eV": 6.2, "polarisation_of_plasmon_and_onset": "in the direction in which the crystal conducts best", "lowest_plasmon_eV": 11.67, "interband_onset_eV": null, "reflectance_percent": {"450 nm": 89, "550 nm": 89, "633 nm": 89, "650 nm": 89}, "permittivity_at_633_nm": {"ε1": -43, "ε2": 19}, "interband_ε2": {"0.5 eV": 207, "0.75 eV": 119, "1 eV": 74, "1.25 eV": 58, "1.5 eV": 38, "2 eV": 17, "3 eV": 5.4, "5 eV": 1.2}, "plasmonic_quality_−ε1/ε2_at_633_nm": 2.3, "colour_CIELAB": {"L*": 96, "a*": 0, "b*": 0, "C*": 0}, "sunlight_absorbed_by_an_opaque_piece_percent": 11, "daylight_through_a_10_nm_film_percent": 13, "width_of_hyperbolic_range_eV": 0.0, "absorption_of_a_small_sphere_in_water_um2_per_um3": {"400 to 700 nm": 3.9, "700 to 1350 nm": 1.0}, "mean_interband_ε2_from_800_to_2500_nm": 90}, "ground_state": {"method": "r²SCAN", "program": "dft", "energy_above_hull_meV_per_atom": 92, "magnetic_order": "none"}, "notes_on_the_results": {"notes": ["The free electrons' plasma energy is 7.66 eV (8.6 at 49° from c, 8.0 along b and 6.2 at 21° from a). The plasmon is given for light polarised in the direction in which the crystal conducts best. With the transitions between bands, the lowest plasmon lies at 11.67 eV, where that polarisation's ε₁ rises through zero and ε₂, with the free electrons' part, is 0.09.", "For light polarised in the direction in which the crystal conducts best, the ε₂ of the transitions between bands is already over 1 at 0.3 eV, the lowest energy that is looked at, so no onset is given. But it falls under 1 higher up. Counting only energies below 5 eV, it stays there longest from 4.60 eV, and that stretch lasts up to 19 eV, as far as is looked. A clear window, in which it stays under 1 just above the plasmon, is looked for only where the plasmon lies under 5 eV.", "At 633 nm, depending on the polarisation, the reflectance runs from 84 to 93%, a contrast of 9 points.", "The absorption of a small sphere of it in water has no strong, clear peak between 0.5 and 5 eV, but rises to 70 μm² per μm³ by 5 eV. The sphere's plasmon needs ε₁ near −3.5 and a small ε₂.", "The remaining notes are on the crystal's structure and ground state.", "Started from a learned potential's guess instead, DFT relaxes the crystal into another form, with space group C2/m and 25.09 Å³ per atom, which is 9 meV per atom lower, and which the energy above the hull doesn't count."]}, "run_times": {"this_property": ["r²SCAN single point with independent-particle optics (9 atoms, 300 k-points, 125 bands, k·p interpolation between the k-points): 67 s on 16 vCPUs (AMD EPYC)."]}}